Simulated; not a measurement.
{"formula": "SrAg2FeF8", "space_group": "P2/m", "property": "orbital make-up of the electronic states", "method": {"name": "r²SCAN+U (U = 2.5 eV on Fe), with Löwdin's projections of the states", "program": "our DFT code", "known_error": "In our tests on eleven compounds of Cr to Ni, VASP's U, which acts on other orbitals than our DFT code's, gave the d states 1 to 9 points more of the valence edge, in one made the lowest empty state another band's, and moved the d states' centre up by up to 0.4 eV and the anion's p down by up to 0.6 in the five where those were compared, while another choice of orbitals often changes a share by 10 to 60% of itself."}, "notes": ["Our DFT code projects the states on free atoms' orbitals, made orthogonal by Löwdin's method, and our own script averages over energy, so counts and shares are approximate.", "A shell's centre is the mean energy of the middle 80% of its filled states, over all its element's atoms, and its marks are the means around their 10% and 90% points. Its count includes its share of the bonds, so a formally empty shell has one too.", "What a shell has below the lowest energy that is counted, as in the 2s bands of N, O and F, is left out, so its count can be short.", "Energies are from the valence-band top, and states are counted down to −12 eV. A shell may have gaps between its marks, so its centre is a mean and needn't be a level. Weight in a distant band can pull a mark far out, and the centre too.", "The U lowers the filled states of the shell that it acts on and raises the empty ones, so these figures depend on its size.", "The shares of the highest filled and the lowest empty state are means over any states that are degenerate with them. Those within 0.3 eV can differ, since a flatter band nearby can outweigh that state.", "The rest of the states lies in shells that aren't named, such as most elements' outer s, or in no orbital, as between the atoms. Most metals' empty p shells aren't projected on, so their neighbours' counts and shares take in part of that weight.", "The empty d shell of Sr is projected on for the shares, and not for the counts.", "The d shell of Sr is wide enough to take in part of the neighbours' states, so its weight in the filled states can be too high.", "The remaining notes are on the crystal's structure and ground state.", "r²SCAN+U can choose the wrong magnetic order, or give one to a crystal that really has none."], "caution": "The crystal's structure or ground state is in some doubt; see the notes after the results.", "structure": {"cell": {"a": 4.524, "b": 7.098, "c": 5.365, "beta": 95.77}, "sites": [["Ag", "2i", 0, 0.2602, 0], ["Sr", "1g", 0.5, 0, 0.5], ["Fe", "1h", 0.5, 0.5, 0.5], ["F", "2m", 0.0268, 0, 0.2402], ["F", "2n", 0.1283, 0.5, 0.2758], ["F", "4o", 0.3924, 0.2948, 0.7139]], "relaxed_in": "r²SCAN+U (U = 2.5 eV on Fe)", "starting_structure": "a calculated one from the Alexandria database"}, "values": {"filled_shells": {"Ag 4d": {"electrons_per_atom": 9.6, "centre_eV": -1.59, "lower_mark_eV": -4.1, "upper_mark_eV": -0.4}, "Fe 3d": {"electrons_per_atom": 5.5, "centre_eV": -6.26, "lower_mark_eV": -7.4, "upper_mark_eV": -2.5}, "F 2p": {"electrons_per_atom": 5.7, "centre_eV": -3.45, "lower_mark_eV": -5.0, "upper_mark_eV": -1.7}}, "shares_within_0.3_eV_of_the_valence_band_top_percent": {"Ag 4d": 67, "F 2p": 30, "Fe 3d": 1, "the rest": 2}, "shares_within_0.3_eV_of_the_conduction_band_bottom_percent": {"Ag 4d": 65, "F 2p": 33, "the rest": 1}, "shares_of_the_highest_filled_state_percent": {"Ag 4d": 69, "F 2p": 29, "the rest": 2}, "shares_of_the_lowest_empty_state_percent": {"Ag 4d": 68, "F 2p": 30, "Sr 4d": 1, "the rest": 1}}, "ground_state": {"method": "r²SCAN+U", "program": "our DFT code", "energy_above_hull_meV_per_atom": 59, "magnetic_order": "antiferromagnetic"}, "notes_on_the_results": {"notes": ["The remaining notes are on the crystal's structure and ground state.", "The electrons with a U may settle in several states, and this is the lowest that a search found in this cell.", "The crystal has moments on Ag, which has no U, and in our tests on such compounds the gap in r²SCAN+U was typically a third of HSE06's."]}, "run_times": {"this_property": ["Our DFT code, r²SCAN+U single point with density of states, 2 runs (24 atoms, 80 k-points, 576-point k-mesh for the density of states, spin-polarised): 73 to 84 s each on 16 vCPUs (AMD EPYC).", "Of these, the runs added for the analysis of the shells (methods run: r²SCAN+U) used 22 vCPU-minutes.", "Of these, the runs added for the analysis of the band edges (methods run: r²SCAN+U) used 19 vCPU-minutes.", "A calculation may also rest on runs that weren't added for it."]}}